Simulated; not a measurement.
{"formula": "Zn5SeS4", "space_group": "I-4m2", "property": "self-trapping of a carrier as a small polaron", "of": {"carrier": "hole"}, "method": {"name": "r²SCAN supercell at one k-point, searched from several distortions in PBEsol, with the carrier's self-interaction avoided by taking its energy from an orbital of the distorted, neutral cell and its forces from a run with a twentieth of it", "program": "VASP 6.6.1, with our DFT code for the permittivities", "known_error": "In 34 cases in oxides and halides, of which only three were free holes, it agreed with measurement on whether a carrier traps itself."}, "notes": ["Only a few of the crystal's bonds and sites were distorted, so a trap elsewhere isn't ruled out.", "The remaining notes are on the crystal's structure and ground state.", "The gap in r²SCAN is typically 20 to 30% too narrow, by our tests."], "structure": {"cell": {"a": 3.851, "c": 27.201}, "sites": [["Zn", "2a", 0, 0, 0], ["Zn", "4e", 0, 0, 0.1957], ["Zn", "4e", 0, 0, 0.4022], ["Se", "2c", 0, 0.5, 0.25], ["S", "4f", 0, 0.5, 0.0489], ["S", "4f", 0, 0.5, 0.6468]], "relaxed_in": "r²SCAN", "starting_structure": "a calculated one from the Materials Project"}, "values": {"trapping_energy_eV": 0.0}, "ground_state": {"method": "r²SCAN", "program": "our DFT code", "energy_above_hull_meV_per_atom": 6, "magnetic_order": "none"}, "notes_on_the_results": {"notes": ["The supercell has 90 atoms, and its images lie 11.6 Å apart. In that cell, at one mean-value k-point, away from Γ, VASP relaxed six starting distortions with PBEsol, in which none bound the hole, and then the likeliest of them with r²SCAN. In r²SCAN, at that k-point, the undistorted cell's highest filled orbital is 52% on S, 24% on Se and 23% on Zn, counting only what lies within spheres about the atoms.", "No self-trapped hole was found. From the likeliest starting structure it spread too far to count as localised in both functionals, even when the forces that it exerts on the atoms were artificially increased. So the trapping energy is given as 0. A large polaron, wider than the cell, isn't ruled out.", "A starting distortion around a single atom was calculated for S, Se and Zn. A lower state may have been missed, since the starting structures covered one of the three sites of Zn. The valence-band top is mixed with Zn's 3d levels, which r²SCAN puts too high. That favours a free hole, so a hole that would trap itself may have been missed."]}, "run_times": {"this_property": ["Our DFT code, r²SCAN single point (10 atoms, 49 k-points): 9 s on 4 vCPUs (AMD EPYC).", "Our DFT code, r²SCAN DFPT Γ-point phonons, permittivity and Born charges with their ground state (10 atoms, 81 k-points, further k-points of its own for the field's response): 33 s on 16 vCPUs (AMD EPYC).", "pydefect, finite-size charge corrections, 4 runs: 2 to 4 s each on 4 vCPUs (AMD EPYC), summing to 11 s."]}}